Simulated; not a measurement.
{"film": "amorphous In–Zn oxide (In:Zn = 2:1)", "defect": "one added H", "series": "Added H atoms in amorphous In–Zn oxide (In:Zn = 2:1), from site to site", "method": "Plane-wave PAW DFT in our DFT code, at the one k-point (¼, ¼, ¼) and at the film's own fixed lattice. r²SCAN found the structures, with the middle of a smooth cutoff at 330 eV in the searches and then at 540 eV. HSE06, DD-PBE0 and HISS are single points at those structures, at 510 eV. DD-PBE0 has 1/ε∞ = 0.246 of exact exchange, by the film's calculated ε∞, and HISS is a double range-separated hybrid. An even number of electrons was relaxed without spin, and then tested for a lower magnetic state in r²SCAN, but in the hybrids only at saddles with a narrow gap. \"HSE06, relaxed\" is no single point, but has each structure converged again in HSE06. At each charge DFT relaxed starting structures about the site, and for a full shell that stayed there a learned potential proposed more. The lowest form at the site was taken, which needn't be the lowest in the cell. Where hops were searched, it then settled, step by step, into any lower minimum that it reaches with its electrons kept, either over less than 0.2 eV or, if that minimum is no hop away, by a way no higher than its lowest hop. Values are for the settled form unless they say otherwise. H was searched throughout one sphere, of radius 3.5 Å about an O, so its forms lie at different places. At +1 it's a hydroxyl. At −1 it was searched as H⁻ on metal, and separately as a hydroxyl beside two electrons that metals trap within 4.2 Å of the H, and a level takes the lower of those in each method unless it says otherwise. That second search mostly began by drawing two metals together as the O between them made way. It had no learned potential, hops or settling, so how fast its form arises is unknown, and charge 0 wasn't started from it. A formation energy has the Fermi level at the conduction edge, counts O from ½O₂ and H from ½H₂ at rest, and has Kumagai and Oba's correction for a charge's images. A level (q/q′) is the Fermi level at which those charges tie. Levels are counted from the same method's conduction edge in the perfect cell, with its atoms at rest, so a negative one is in the gap and a positive one in the band. That edge is at Γ, from a 2×2×2 mesh. Electrons that spread over more than a quarter of the atoms are the band's, and give no value. Atoms' shares and charges, lengths and harmonic wavenumbers are r²SCAN's. A free energy adds the ideal gas and three modes for each atom that comes or goes, and no other change in the film's vibrations or edges. To see whether the glass itself had relaxed, each full shell's form was undone, with any missing O put back in the best of up to 25 holes. A form one hop away wasn't, and may include such a gain. It's the end of one of the lowest few hops, and others may end lower. In, Ga and Zn count as bonded to O within 2.65, 2.35 and 2.5 Å, and to H within 2.45, 2.2 and 2.25. A bond to O is broken or made if it passes that by 0.15 Å on both sides. Coordinates are in Å from the O, the vacant site, the H or the middle of two H.", "film's_making": "The film is modelled by 8 cubic, periodic and stoichiometric cells of 168 atoms, with no surface and no hydrogen of their own. A learned potential cooled each from a melt, at 30 K/ps from 1,900 to 700 K, at no pressure. Most compositions were cooled more slowly, but those like this one then tend to crystallise. r²SCAN relaxed the cells to zero pressure, though a cube keeps a shear stress of about 1 GPa, and aged them: it put a vacancy (neutral, and +2) or a proton at each O, or a hydride beside each metal atom, relaxed, undid that and relaxed again, and kept any form that was over 0.04 eV lower with no O–O or metal–metal bond. A wider search can still find lower ones. A sputtered or ALD film isn't made so, and its structure may differ.", "known_errors": "At 34 sites r²SCAN's search was repeated with twice the effort and another seed. Of their 60 forms, 49 kept their energy within 0.05 eV. Seven came out lower, by up to 0.4 eV (about 30% of r²SCAN's gap), and four higher, by up to 0.75. Forms in five compositions were relaxed again in cells eight times as large, in r²SCAN at the lower cutoff and with no new search. Some bare vacancies then gave their electrons to the band, and fell by 0.4 to 1.5 eV (30% of r²SCAN's gap or more), so the small cell can hold forms that a film wouldn't. They were all three neutral ones whose filled level lay within 0.3 eV of the conduction edge, three of 13 from there to 0.7, and seven of nine at +1 within 0.6, but none of 13 deeper forms. With electrons kept at the defect, 39 levels moved by 0.05 eV (root mean square; 4% of that gap), and 81 formation energies by 0.06, but 20 others, in which more than five atoms move over 0.5 Å, by 0.18 (15%). At the same structures, 16 r²SCAN levels differed in VASP by 0.04 eV, and 40 formation energies by 0.07 (root mean squares; 3 and 5% of the gap). From each method's conduction edge, 29 levels lay on average 0.57 eV higher in r²SCAN than in the RPA with G₀W₀'s edge, and 0.40 higher in HSE06 (19 and 14% of G₀W₀'s gap). DD-PBE0's and HISS's differed from the RPA's by 2 and 5% of it (root mean squares), though their gaps are 17% wider. Those tests were made before the hydroxyl was searched at −1. With about twice the starts its energy stayed within 0.05 eV at 17 of 24 sites, fell at six, by up to 0.3 eV (about 25% of r²SCAN's gap), and rose at one, by 0.4. A site then also starts from the whole cell's other minima, which lowered about one in eight, by a median of 0.3 eV and up to 1.2. Others may be missed by as much. In cells eight times as large, 20 forms with two electrons trapped beside one H were relaxed again too. Five of the nine whose filled level lay over r²SCAN's conduction edge or within 0.3 eV of it gave them to the band, but none of 11 deeper ones. With their electrons kept, their levels moved by 0.05 eV (root mean square; 3% of r²SCAN's gap). With the hydroxyl, 13 r²SCAN levels differed in VASP by 0.02 eV (2% of the gap), and 11 lay on average 0.57 eV over the RPA's, HSE06's 0.36 over, DD-PBE0's 0.04 under and HISS's 0.06 over (19, 12, 1 and 2% of G₀W₀'s gap). The correction for images puts its whole charge at the H, which by a model of two point charges lowers its level by about 0.02 eV.", "lab_check": "We found no measured thermodynamic level or formation energy of this defect in an amorphous film, so those and their trends with composition are unchecked. r²SCAN and HSE06 make H a shallow donor in crystalline ZnO, In₂O₃ and β-Ga₂O₃, as H or muonium is observed to be, while DD-PBE0 and HISS put its (+1/−1) level 0.3 eV under β-Ga₂O₃'s conduction edge. In dense amorphous InGaZnO₄ each method makes the lowest H⁺ stabler than the lowest H⁻ up to the conduction edge, in all eight cells, and in HSE06 no neutral atom was stable at any of 58 sites, as measured carriers and muons imply. A hydroxyl beside two trapped electrons, which was searched after that check, is stabler than the cell's lowest H⁺ at the edge in one of them in DD-PBE0 and HISS, and in none in r²SCAN or HSE06. With no bar set, H⁻'s filled level there (at the 50 or so sites where it stood out from the valence band) was on average 27% shallower in HSE06 than a measured state that grows with H but may be OH's, and 3 to 6% deeper in HISS and DD-PBE0. Five of hydrogen's harmonic wavenumbers in crystalline ZnO and In₂O₃ were 5.3% from measured ones in r²SCAN (root mean square, with the stretches' anharmonicity taken out), which just misses our bar of 5%. HSE06's gap of amorphous InGaZnO₄ is 21% under measured ones, and DD-PBE0's and HISS's are 8 to 9% over.", "cell": {"atoms": "In48 Zn24 O96", "side_Å": 12.98, "film's_density_g/cm³": 6.48}, "site": "cell 5, site 156, an O that was chosen at random, apart from its cell's others", "cell's_gap_eV": {"r²SCAN": 0.92, "HSE06": 1.98, "DD-PBE0": 2.63, "HISS": 2.87, "HSE06, relaxed": 2.05}, "calculated_static_permittivity_in_the_correction": 14.2, "charges": [{"charge": "+1", "starting_structures": "54, of which 10 went to another place or bonding", "hydrogen_is": "a hydroxyl", "hydrogen": [{"nearest_O_Å": 0.976, "next_O_Å": 1.81, "between_those_O_Å": 2.74, "nearest_O's_metals": "Zn at 1.91 Å (4 O), In at 2.30 Å (6 O)", "Bader_charge_e": 0.58}], "from_the_chosen_site_Å": 3.21, "film's_change": {"furthest_move": "Zn by 0.75 Å", "move_over_0.5_Å": "1 Zn, 1 O and 1 In", "bonds_broken": "2 In–O and 1 Zn–O", "bonds_made": "2 In–O and 1 Zn–O"}, "atoms_within_3.5_Å_xyz": "H 0.00 0.00 0.00; O 0.55 0.65 -0.48; O -0.82 -1.56 0.39; Zn -0.06 2.43 -0.14; In 0.67 -2.28 -0.98; In 0.09 -1.67 2.29; In 2.75 0.05 -0.78; In -2.87 -0.72 0.11; O 2.37 -1.89 0.33; Zn -1.39 -0.39 -2.91; O -2.73 0.38 -1.78; O -0.64 0.11 3.26; O -2.96 1.28 0.84; O 2.06 -1.36 -2.26", "H's_wavenumbers_cm⁻¹": [3458, 1091, 668], "formation_energy_eV": {"r²SCAN": -1.53, "HSE06": -1.44, "DD-PBE0": -1.16, "HISS": -1.26}, "of_which_the_images'_correction_in_r²SCAN_eV": 0.08}, {"charge": "0", "searched_without": "any start from the hydroxyl beside trapped electrons, which with one electron may be a form too, and the lowest", "starting_structures": "2, of which 1 trapped their charge elsewhere in the film and 1 gave electrons to the conduction band", "no_form": "r²SCAN found none here, and the hybrids weren't tried."}, {"charge": "−1", "searched_as": "H⁻ on metal", "starting_structures": "45, of which 2 went to another place or bonding and 16 gave electrons to the conduction band", "hydrogen_is": "H on metal", "hydrogen": [{"nearest_O_Å": 2.559, "its_metals": "In at 1.80 Å (5 O), In at 1.92 Å (5 O)", "Bader_charge_e": -0.43}], "from_the_chosen_site_Å": 2.42, "film's_change": {"furthest_move": "O by 1.31 Å", "move_over_0.5_Å": "3 O", "bonds_broken": "3 In–O", "bonds_made": "3 In–O"}, "atoms_within_3.5_Å_xyz": "H 0.00 0.00 0.00; In -0.98 -1.20 -0.91; In -0.14 1.26 1.44; O 1.17 -0.26 2.26; O -1.54 2.13 -0.05; O 0.91 -2.43 -0.63; O -0.84 0.02 -2.73; Zn 1.68 1.89 -1.33; O 1.05 2.76 0.35; O 2.19 0.16 -2.01; In 1.84 -2.01 1.19; O -2.06 0.50 2.21; O -1.73 -2.42 1.04; In -1.57 1.90 -2.10; O -3.15 -0.71 -0.59", "H's_wavenumbers_cm⁻¹": [1675, 797, 625], "highest_filled_Kohn–Sham_level_with_over_8%_on_H,_where_near_or_over_the_valence_edge_eV": {"DD-PBE0": -2.53, "HISS": -2.76, "HSE06, relaxed": -1.9}, "formation_energy_eV": {"r²SCAN": 1.38, "HSE06": 1.21, "DD-PBE0": 0.92, "HISS": 0.75, "HSE06, relaxed": 1.15}, "of_which_the_images'_correction_in_r²SCAN_eV": 0.08, "to_add_for_a_free_energy_eV": {"for its H, against 0.05 bar of H₂": {"100 °C": 0.31}}}, {"charge": "−1", "searched_as": "a hydroxyl beside two trapped electrons", "starting_structures": "96, of which 66 gave electrons to the conduction band, 2 trapped their charge elsewhere in the film and 3 went to another place or bonding", "hydrogen_is": "a hydroxyl", "hydrogen": [{"nearest_O_Å": 0.977, "next_O_Å": 1.74, "between_those_O_Å": 2.59, "nearest_O's_metals": "Zn at 1.98 Å (4 O), In at 2.09 Å (5 O), In at 2.52 Å (6 O)", "Bader_charge_e": 0.6}], "trapped_electrons": {"of_the_highest_filled_level": "In with 4 O has 11% (and gains 0.41 e), In with 5 O has 10% (and gains 0.30 e)", "closest_of_those_metals": "In–In at 2.81 Å, against 3.09 in the perfect film"}, "from_the_chosen_site_Å": 3.43, "film's_change": {"furthest_move": "O by 1.76 Å", "move_over_0.5_Å": "6 O, 3 In and 1 Zn", "bonds_broken": "7 In–O and 1 Zn–O", "bonds_made": "9 In–O and 1 Zn–O"}, "atoms_within_3.5_Å_xyz": "H 0.00 0.00 0.00; O -0.76 -0.59 0.19; O 1.09 1.16 0.71; O 1.07 -0.34 -2.16; In 0.08 0.22 2.43; In -1.93 -0.30 -1.51; In 2.46 0.33 -0.63; Zn -0.48 -2.53 0.45; O -1.77 1.85 -0.76; In -0.43 2.86 0.58; O 0.37 -1.95 2.21; O -1.45 1.71 2.07; Zn -3.14 1.13 0.87; O 3.18 -1.44 0.07", "H's_wavenumbers_cm⁻¹": [3442, 1033, 770], "trapped_electrons'_Kohn–Sham_level_eV": {"r²SCAN": 0.48, "HSE06": 0.24, "DD-PBE0": -0.3, "HISS": 0.09}, "formation_energy_eV": {"r²SCAN": 0.55, "HSE06": 0.44, "DD-PBE0": 0.21, "HISS": 0.34}, "of_which_the_images'_correction_in_r²SCAN_eV": 0.01, "relaxed_at_+1,_in_r²SCAN_at_the_lower_cutoff": {"over_the_form_given_at_+1_eV": 0.98, "film's_furthest_atom_from_its_first_place_Å": 1.7}}], "level_(+1/−1)_from_the_conduction_edge_eV": {"r²SCAN": 1.04, "HSE06": 0.94, "DD-PBE0": 0.68, "HISS": 0.8}, "that_level_with_each_form_at_−1_eV": {"searched as H⁻ on metal": {"r²SCAN": 1.45, "HSE06": 1.33, "DD-PBE0": 1.04, "HISS": 1.0}, "searched as a hydroxyl beside two trapped electrons": {"r²SCAN": 1.04, "HSE06": 0.94, "DD-PBE0": 0.68, "HISS": 0.8}}, "stable_charge_at_the_conduction_edge,_before_any_hop": {"r²SCAN": "+1", "HSE06": "+1", "DD-PBE0": "+1", "HISS": "+1"}, "those_methods_agree_on_it": true, "notes": ["At charge +1, relaxing in HSE06 led to another structure, with a move of 0.6 Å, so that has no value.", "In the second form at −1, in r²SCAN, HSE06 and HISS, the highest filled level lies over the conduction edge or within 0.3 eV of it, so in a larger cell the band may take its electrons.", "In the second form at −1, relaxing in HSE06 led to another structure, with a move of 0.9 Å, so that has no value.", "In the second form at −1, the film doesn't go back once the defect is undone, but in r²SCAN stays 0.07 eV over where it began."], "note_on_the_runs": "A run of rough relaxations has up to four, with the time of all and the steps of the longest.", "run_times": ["rough r²SCAN relaxations of a search, in our DFT code, 53 runs (168 to 169 atoms): 60 to 1,516 s each on 4 vCPUs (AMD EPYC, Intel Xeon).", "relaxations with a learned potential, and not DFT, 2 runs (169 atoms): 7 s each on one shared H100.", "rough r²SCAN relaxations of a search, in our DFT code, 5 runs (168 to 169 atoms): 53 to 172 s each on 8 vCPUs (AMD EPYC).", "r²SCAN relaxation and single point, in our DFT code, 7 runs (168 to 169 atoms): 144 to 350 s each on 8 vCPUs (AMD EPYC).", "single points in HSE06, DD-PBE0, HISS, with the search for lower states, in our DFT code, 3 runs (168 to 169 atoms): 37 to 47 s each on one H200.", "HSE06 relaxation and single point, in our DFT code, 2 runs (168 to 169 atoms): 25 to 28 s each on one H200.", "r²SCAN force constants by finite differences, in our DFT code, 3 runs (169 atoms): 213 to 1,145 s each on 8 vCPUs (AMD EPYC, Intel Xeon).", "HSE06 relaxation and single point, in our DFT code, 2 runs (169 atoms): 22 to 24 s each on one H100.", "the molecule H₂ in each method, in our DFT code (2 atoms): 141 s on 8 vCPUs (AMD EPYC).", "single points in HSE06, DD-PBE0, HISS, with the search for lower states, in our DFT code (169 atoms): 57 s on one H100.", "single points in r²SCAN, HSE06, DD-PBE0, HISS, with the search for lower states, in our DFT code (168 atoms): 121 s on one H200.", "single points in HSE06, with the search for lower states, in our DFT code (168 atoms): 36 s on one H200."]}